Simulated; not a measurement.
{"formula": "CrP2O8", "space_group": "C2/c", "property": "phonon spectrum", "method": {"name": "harmonic phonons by finite displacements in r²SCAN", "program": "The DFT code for the forces and phonopy 4.13 for the interpolation, with our own scripts for the force constants and sums", "known_error": "In our tests of r²SCAN on magnetic insulators, mostly with a U, the highest optical frequency at Γ, without any longitudinal shift, was typically 1% from the measured one and at worst 35% (17 crystals), and the entropy, which lacks the spins' part, up to 22% too low (4)."}, "notes": ["The force constants are from frozen waves at 6 distinct wavevectors, on a superlattice that is at least 9 Å across. The softest waves were calculated again with more k-points.", "The sums over the modes are given whether or not the crystal survives to each temperature, and leave out anharmonicity, thermal expansion and the spins' part.", "An instability between the calculated wavevectors could be missed, as could a weak one to a uniform strain.", "The Debye temperature is that of a Debye spectrum with the same mean frequency, and can lie far from the usual one, which rests on the sound waves.", "Wavevectors q are in the reciprocal axes of the conventional cell.", "The remaining notes are on the crystal's structure and ground state.", "r²SCAN can choose the wrong magnetic order, or give one to a crystal that really has none."], "caution": "Some of these results are doubtful; see the notes after them.", "values": {"has_imaginary_modes": false, "highest_frequency_cm-1": 1166, "optical_frequencies_at_gamma_cm-1": [51, 56, 94, 136, 138, 148, 153, 161, 164, 184, 201, 207, 217, 217, 218, 284, 300, 309, 320, 324, 328, 329, 353, 369, 374, 391, 396, 399, 400, 433, 434, 435, 461, 468, 480, 482, 503, 543, 547, 569, 582, 588, 594, 619, 644, 804, 804, 809, 824, 924, 925, 966, 973, 980, 995, 1052, 1057, 1087, 1100, 1103, 1106, 1109, 1115], "frequencies_at_zone_boundary_cm-1": {"q = (0, 0, 1/2)": [34, 34, 35, 35, 78, 78, 115, 115, 153, 153, 180, 180, 184, 184, 210, 210, 221, 221, 291, 291, 314, 314, 328, 328, 338, 338, 369, 369, 396, 396, 401, 401, 428, 428, 456, 456, 475, 475, 491, 491, 543, 543, 580, 580, 588, 588, 634, 634, 804, 804, 818, 818, 925, 925, 968, 968, 989, 989, 1054, 1054, 1093, 1093, 1105, 1105, 1113, 1113], "q = (1/2, 1/2, 0)": [58, 99, 115, 117, 129, 152, 153, 159, 181, 191, 212, 220, 229, 234, 244, 251, 269, 271, 275, 285, 291, 303, 305, 314, 318, 333, 344, 346, 347, 364, 389, 406, 416, 431, 437, 453, 473, 476, 492, 530, 541, 561, 583, 585, 598, 599, 622, 640, 801, 804, 805, 816, 925, 928, 987, 1000, 1004, 1026, 1051, 1058, 1079, 1084, 1105, 1108, 1109, 1134], "q = (1, 0, 0)": [62, 105, 121, 129, 154, 154, 161, 168, 171, 192, 202, 210, 226, 237, 245, 251, 256, 258, 261, 281, 289, 290, 297, 308, 334, 338, 346, 364, 378, 380, 388, 392, 396, 418, 458, 459, 472, 487, 496, 513, 540, 564, 576, 585, 596, 598, 620, 629, 802, 803, 805, 816, 924, 928, 970, 977, 986, 1000, 1038, 1051, 1076, 1086, 1114, 1114, 1163, 1166], "q = (1/2, 1/2, 1/2)": [76, 95, 115, 117, 132, 143, 144, 156, 183, 203, 212, 218, 237, 237, 243, 244, 261, 261, 285, 291, 296, 302, 309, 310, 317, 328, 340, 348, 353, 361, 386, 412, 413, 432, 437, 448, 475, 481, 496, 520, 540, 566, 586, 587, 594, 597, 624, 639, 802, 803, 808, 812, 927, 927, 990, 992, 1017, 1017, 1055, 1058, 1073, 1090, 1104, 1106, 1112, 1134], "q = (1, 0, 1/2)": [92, 92, 116, 116, 149, 149, 172, 172, 187, 187, 209, 209, 220, 220, 246, 246, 261, 261, 277, 277, 291, 291, 300, 300, 329, 329, 360, 360, 377, 377, 386, 386, 413, 413, 461, 461, 474, 474, 504, 504, 555, 555, 579, 579, 598, 598, 625, 625, 802, 802, 812, 812, 926, 926, 973, 973, 993, 993, 1044, 1044, 1082, 1082, 1114, 1114, 1164, 1164]}, "dispersion_cm-1": {"(ζ, 0, 0)": {"ζ = 0": [0, 0, 0, 51, 56, 94, 136, 138, 148, 153, 161, 164, 184, 201, 207, 217, 217, 218, 284, 300, 309, 320, 324, 328, 329, 353, 369, 374, 391, 396, 399, 400, 433, 434, 435, 461, 468, 480, 482, 503, 543, 547, 569, 582, 588, 594, 619, 644, 804, 804, 809, 824, 925, 925, 966, 973, 980, 995, 1052, 1057, 1087, 1100, 1103, 1106, 1109, 1115], "ζ = 1/2*": [67, 68, 79, 99, 120, 138, 141, 154, 166, 181, 183, 195, 199, 205, 218, 233, 235, 236, 266, 269, 296, 311, 326, 330, 341, 351, 367, 370, 380, 387, 391, 397, 414, 417, 451, 461, 466, 471, 488, 501, 560, 565, 571, 582, 589, 594, 620, 636, 802, 804, 812, 816, 925, 926, 969, 975, 983, 997, 1040, 1057, 1082, 1095, 1106, 1107, 1141, 1143], "ζ = 1": [62, 105, 121, 129, 154, 154, 161, 168, 171, 192, 202, 210, 226, 237, 245, 251, 256, 258, 261, 281, 289, 290, 297, 308, 334, 338, 346, 364, 378, 380, 388, 392, 396, 418, 458, 459, 472, 487, 496, 513, 540, 564, 576, 585, 596, 598, 620, 629, 802, 803, 805, 816, 924, 928, 970, 977, 986, 1000, 1038, 1051, 1076, 1086, 1114, 1114, 1163, 1166]}, "(0, ζ, 0)": {"ζ = 0": [0, 0, 0, 51, 56, 94, 136, 138, 148, 153, 161, 164, 184, 201, 207, 217, 217, 218, 284, 300, 309, 320, 324, 328, 329, 353, 369, 374, 391, 396, 399, 400, 433, 434, 435, 461, 468, 480, 482, 503, 543, 547, 569, 582, 588, 594, 619, 644, 804, 804, 809, 824, 925, 925, 966, 973, 980, 995, 1052, 1057, 1087, 1100, 1103, 1106, 1109, 1115], "ζ = 1/2*": [79, 93, 109, 129, 147, 165, 171, 174, 192, 192, 197, 211, 215, 217, 229, 241, 257, 260, 273, 283, 291, 308, 320, 327, 329, 334, 353, 354, 359, 365, 387, 395, 409, 412, 442, 452, 457, 471, 500, 524, 559, 577, 583, 584, 588, 599, 624, 634, 801, 803, 805, 814, 925, 928, 986, 1002, 1003, 1028, 1052, 1060, 1077, 1088, 1092, 1098, 1127, 1132], "ζ = 1": [62, 105, 121, 129, 154, 154, 161, 168, 171, 192, 202, 210, 226, 237, 245, 251, 256, 258, 261, 281, 289, 290, 297, 308, 334, 338, 346, 364, 378, 380, 388, 392, 396, 418, 458, 459, 472, 487, 496, 513, 540, 564, 576, 585, 596, 598, 620, 629, 802, 803, 805, 816, 924, 928, 970, 977, 986, 1000, 1038, 1051, 1076, 1086, 1114, 1114, 1163, 1166]}, "(0, 0, ζ)": {"ζ = 0": [0, 0, 0, 51, 56, 94, 136, 138, 148, 153, 161, 164, 184, 201, 207, 217, 217, 218, 284, 300, 309, 320, 324, 328, 329, 353, 369, 374, 391, 396, 399, 400, 433, 434, 435, 461, 468, 480, 482, 503, 543, 547, 569, 582, 588, 594, 619, 644, 804, 804, 809, 824, 925, 925, 966, 973, 980, 995, 1052, 1057, 1087, 1100, 1103, 1106, 1109, 1115], "ζ = 1/4*": [18, 18, 39, 48, 49, 100, 114, 129, 153, 153, 169, 172, 184, 195, 208, 214, 219, 220, 286, 297, 311, 317, 327, 328, 331, 348, 369, 371, 395, 396, 399, 400, 427, 431, 445, 464, 466, 480, 485, 499, 543, 545, 573, 583, 586, 592, 624, 641, 804, 804, 812, 823, 925, 925, 967, 971, 984, 994, 1053, 1056, 1089, 1098, 1104, 1105, 1110, 1114], "ζ = 1/2": [34, 34, 35, 35, 78, 78, 115, 115, 153, 153, 180, 180, 184, 184, 210, 210, 221, 221, 291, 291, 314, 314, 328, 328, 338, 338, 369, 369, 396, 396, 401, 401, 428, 428, 456, 456, 475, 475, 491, 491, 543, 543, 580, 580, 588, 588, 634, 634, 804, 804, 818, 818, 925, 925, 968, 968, 989, 989, 1054, 1054, 1093, 1093, 1105, 1105, 1113, 1113]}}, "density_of_states": {"bin_width_cm-1": 100, "percent_of_modes": [4, 13, 15, 16, 12, 9, 4, 0, 6, 7, 8, 6]}, "mean_frequency_cm-1": 515, "mean_frequency_by_element_cm-1": {"Cr": 338, "P": 616, "O": 512}, "debye_temperature_of_the_mean_frequency_K": 989, "widest_gap_cm-1": 157, "branch_groups": [{"branches": 40, "range_cm-1": [0, 530], "kinetic_energy_percent": {"O": 74, "Cr": 13, "P": 13}}, {"branches": 8, "range_cm-1": [540, 644], "kinetic_energy_percent": {"O": 62, "P": 28}}, {"branches": 4, "range_cm-1": [801, 824], "kinetic_energy_percent": {"O": 76, "P": 23}}, {"branches": 2, "range_cm-1": [924, 928], "kinetic_energy_percent": {"O": 87, "P": 13}}, {"branches": 4, "range_cm-1": [966, 1028], "kinetic_energy_percent": {"O": 69, "P": 31}}, {"branches": 2, "range_cm-1": [1038, 1062], "kinetic_energy_percent": {"O": 82, "P": 18}}, {"branches": 6, "range_cm-1": [1073, 1166], "kinetic_energy_percent": {"O": 69, "P": 30}}], "zero_point_energy_meV_per_atom": 95.8, "vibrational_free_energy_meV_per_atom": {"50 K": 96, "100 K": 95, "200 K": 89, "298 K": 77, "600 K": 10, "1000 K": -130}, "vibrational_entropy_J_per_K_mol_atoms": {"50 K": 0.8, "100 K": 3.1, "200 K": 9.0, "298 K": 14.4, "600 K": 27.5, "1000 K": 39.1}, "isochoric_heat_capacity_J_per_K_mol_atoms": {"50 K": 1.7, "100 K": 5.5, "200 K": 11.7, "298 K": 15.7, "600 K": 21.3, "1000 K": 23.5}, "isochoric_specific_heat_at_298_K_J_per_g_K": 0.713, "mean_on_site_force_constant_N_per_m": {"Cr": 441, "P": 910, "O": 348}, "rms_displacement_along_one_axis_at_298_K_Å": null, "rms_displacement_along_one_axis_at_0_K_Å": null, "rms_displacement_by_axis_at_298_K_Å": null}, "structure": {"cell": {"a": 8.979, "b": 4.853, "c": 13.502, "beta": 106.74}, "sites": [["Cr", "4a", 0, 0, 0], ["P", "8f", 0.1267, 0.4645, 0.3896], ["O", "8f", 0.0302, 0.2052, 0.39], ["O", "8f", 0.0868, 0.3114, 0.9551], ["O", "8f", 0.0854, 0.4318, 0.7707], ["O", "8f", 0.2028, 0.0998, 0.5876]], "relaxed_in": "r²SCAN", "starting_structure": "a calculated one from the Alexandria database"}, "ground_state": {"method": "r²SCAN", "program": "dft", "energy_above_hull_meV_per_atom": 139, "magnetic_order": "ferromagnetic", "kind_of_order_is_decided_in_this_method": false}, "notes_on_the_results": {"notes": ["With so small a gap the electrons are smeared by 0.15 eV, as a metal's are, which can put some of them across it.", "The band gap in r²SCAN is too small for Born charges, so the LO–TO splitting is left out near Γ, and the top of each band of modes may be too low. So may the highest frequency, and any gap between the bands may be too wide or not be real.", "No mode is imaginary at the wavevectors that were calculated. Between them the interpolation dips to 14i cm⁻¹ in a few modes, which is probably its own error. Calculated directly at q = (1/8, 1/8, −1/8), where it gave 14i, the lowest mode is 28 cm⁻¹.", "The zone's boundary is listed only where a wave doubles the cell. The softest mode there has 53% of its kinetic energy on O, 25% on P and 23% on Cr.", "The displacements are unsettled and may be far off, and the sums at 50 to 200 K are less sure than the rest, since they rest on the longest waves, which the interpolation makes too soft.", "The forces are those of its calculated ferromagnetic order at 0 K.", "The dispersion's lines are in the reciprocal axes of the conventional cell, and run from Γ up to the wave that doubles the primitive cell. A point with * is interpolated, which is least sure for the lowest branches, and can make a real mode imaginary. On a superlattice under 10 Å across, a low mode with * can be off by half or more, as one was in our test of HfVGe. Here the interpolation may well make the lowest modes too soft. Without the LO–TO splitting, its longitudinal modes may be too low at ζ = 0, and any interpolated point is less sure.", "The remaining notes are on the crystal's structure and ground state.", "The magnetic order is undecided, since the lowest states are too close to rank with confidence.", "Without a U, the gap in r²SCAN of a compound with moments on an open d shell can be several times too narrow."]}, "run_times": {"this_property": ["r²SCAN single point, 213 runs (spin-polarised): from 30 s (22 atoms, 168 k-points) to 7.0 min (44 atoms, 192 k-points) on 16 vCPUs, summing to 9.2 h.", "r²SCAN single point, 33 runs (176 atoms, 24 k-points, spin-polarised): 3.2 to 6.8 min each on 32 vCPUs (AMD EPYC), summing to 2.9 h.", "phonopy, phonon spectrum and thermal properties from given force constants (22 atoms): 3 s on 4 vCPUs (Intel Xeon).", "phonopy, phonon density of states from given force constants (22 atoms): 3 s on 4 vCPUs (AMD EPYC).", "phonopy, phonon dispersion from given force constants (22 atoms): 2 s on 4 vCPUs (AMD EPYC).", "Together these used 241 vCPU-hours."]}}